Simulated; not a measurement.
{"formula": "Ba(NH3)2(BH4)2", "space_group": "Pnc2", "property": "lattice thermal conductivity", "of": {"temperature_K": 300}, "method": {"name": "the phonons' Boltzmann equation by relaxation times, with three-phonon and isotope scattering, and wave-like tunnelling between branches, on forces from r²SCAN+rVV10", "program": "The DFT code and phono3py 4.13, with our own scripts for the force constants", "known_error": "In our tests near 300 K, some in PBEsol, crystals that were too anharmonic for this method or had imaginary modes came out at 0.3 to 4 times the measured value."}, "notes": ["Hydrogen's zero-point motion is large, and its effect on the force constants is left out.", "Wavevectors q are in the reciprocal axes of the conventional cell.", "The remaining notes are on the crystal's structure and ground state.", "The gap in r²SCAN+rVV10 is typically 20 to 30% too narrow, by our tests."], "caution": "Some of these results are doubtful; see the notes after them.", "values": {"conductivity_W_per_m_K": null}, "structure": {"cell": {"a": 6.652, "b": 6.598, "c": 8.256}, "sites": [["Ba", "2a", 0, 0, 0.0142], ["B", "4c", 0.2265, 0.2538, 0.2597], ["N", "4c", 0.3136, 0.6999, 0.0123], ["H", "4c", 0.1187, 0.1458, 0.6699], ["H", "4c", 0.1164, 0.1536, 0.3486], ["H", "4c", 0.2667, 0.5661, 0.964], ["H", "4c", 0.333, 0.1393, 0.1818], ["H", "4c", 0.3293, 0.1305, 0.8404], ["H", "4c", 0.3646, 0.6649, 0.125], ["H", "4c", 0.4387, 0.7596, 0.449]], "relaxed_in": "r²SCAN+rVV10", "starting_structure": "a measured one from the Crystallography Open Database"}, "ground_state": {"method": "r²SCAN+rVV10", "program": "dft", "energy_above_hull_meV_per_atom": 2, "magnetic_order": "none"}, "notes_on_the_results": {"notes": ["The conductivity isn't settled, since the fitted force constants give imaginary phonons, among them a long sound wave of 5i cm⁻¹ at q = (1/12, 0, 0) (in the Brillouin zone of Pnc2), moving the atoms mostly along c, with 64% of its kinetic energy on Ba, 16% on N and 11% on B, which may be the fit's error or a real instability.", "With the imaginary modes simply left out, phono3py gives 2.5 W/(m K) at 300 K, as a mean over directions, with principal values from 1.8 to 3.7. That is by relaxation times and tunnelling, and without four-phonon scattering. It may be far off, and counts as no value. In our test in DFT, five real crystals with modes of up to 110i cm⁻¹ came out at 0.3 to 1.9 times their measured conductivities.", "Its harmonic spectrum, by frozen waves, leaves it unsettled whether any mode is imaginary. The lowest came out at 15i cm⁻¹ at Γ.", "The remaining notes are on the crystal's structure and ground state.", "Its volume ends 9% smaller than in the measured structure from which it began. The calculation leaves out thermal and zero-point expansion."]}, "run_times": {"this_property": ["Drawing of randomly displaced supercells: 7 s on 4 vCPUs (AMD EPYC).", "r²SCAN+rVV10 single point, 74 runs: from 5 s (114 atoms, 4 k-points) to 24 s (190 atoms, 2×2×2 k-mesh) on 16 vCPUs, summing to 13 min.", "r²SCAN DFPT permittivity and Born charges with their ground state (38 atoms, 36 k-points, further k-points of its own for the field's response): 16 s on 16 vCPUs (AMD EPYC).", "phono3py, harmonic phonons, after a fit of force constants to given forces (38 atoms, 125 q-points): 9.7 min on 16 vCPUs (AMD EPYC).", "phono3py, phonon Boltzmann transport by relaxation times with three-phonon scattering, after a fit of force constants to given forces (38 atoms, 125 q-points): 8.4 min on 16 vCPUs (Intel Xeon).", "Together these used 8.4 vCPU-hours."]}}